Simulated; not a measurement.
{"formula": "CsInS2", "space_group": "C2/c", "property": "orbital make-up of the electronic states", "method": {"name": "r²SCAN+rVV10, with Löwdin's projections of the states", "program": "our DFT code", "known_error": "In our tests on 61 crystals, our DFT code and VASP agreed within 0.05 eV on a centre and 1 point on a share nine times in ten, but another choice of orbitals often changes a share by 10 to 60% of itself, and typically moves a centre by 0.1 eV, or by 0.3 for an early metal's d and 0.7 for a metal's p."}, "notes": ["Our DFT code projects the states on free atoms' orbitals, made orthogonal by Löwdin's method, and our own script averages over energy, so counts and shares are approximate.", "A shell's centre is the mean energy of the middle 80% of its filled states, over all its element's atoms, and its marks are the means around their 10% and 90% points. Its count includes its share of the bonds, so a formally empty shell has one too.", "Energies are from the valence-band top, and states are counted down to −17 eV. A shell may have gaps between its marks, so its centre is a mean and needn't be a level. Weight in a distant band can pull a mark far out, and the centre too.", "The shares of the highest filled and the lowest empty state are means over any states that are degenerate with them. Those within 0.3 eV can differ, since a flatter band nearby can outweigh that state.", "The empty d shell of Cs isn't projected on, so the other atoms' shares take in part of that weight.", "These states are calculated without spin–orbit coupling, which would split Cs 5p and In 5p.", "The remaining notes are on the crystal's structure and ground state.", "The gap in r²SCAN+rVV10 is typically 20 to 30% too narrow, by our tests."], "caution": "Some of these results are doubtful; see the notes after them.", "values": {"filled_shells": {"Cs 5p": {"electrons_per_atom": 6.0, "centre_eV": -7.3, "lower_mark_eV": -7.7, "upper_mark_eV": -7.0}, "In 5s": {"electrons_per_atom": 0.9, "centre_eV": -5.6, "lower_mark_eV": -11.8, "upper_mark_eV": -3.4}, "In 5p": {"electrons_per_atom": 1.6, "centre_eV": null, "lower_mark_eV": null, "upper_mark_eV": -1.2}, "S 3p": {"electrons_per_atom": 4.9, "centre_eV": -1.23, "lower_mark_eV": -3.7, "upper_mark_eV": -0.2}}, "shares_within_0.3_eV_of_the_valence_band_top_percent": {"S 3p": 96, "the rest": 3}, "shares_within_0.3_eV_of_the_conduction_band_bottom_percent": {"In 5s": 29, "S 3p": 22, "In 5p": 2, "the rest": 46}, "shares_of_the_highest_filled_state_percent": {"S 3p": 97, "the rest": 3}, "shares_of_the_lowest_empty_state_percent": {"In 5s": 28, "S 3p": 18, "In 5p": 2, "the rest": 52}}, "structure": {"cell": {"a": 11.171, "b": 11.171, "c": 16.389, "beta": 99.84}, "sites": [["Cs", "8f", 0.036, 0.1875, 0.3925], ["Cs", "8f", 0.2143, 0.4379, 0.1072], ["In", "8f", 0.103, 0.1881, 0.665], ["In", "8f", 0.1455, 0.4365, 0.8352], ["S", "4e", 0, 0.4291, 0.25], ["S", "4e", 0, 0.9462, 0.25], ["S", "8f", 0.0446, 0.3123, 0.9286], ["S", "8f", 0.2058, 0.0625, 0.573], ["S", "8f", 0.2414, 0.1877, 0.2498]], "relaxed_in": "r²SCAN+rVV10", "starting_structure": "a calculated one from the Materials Project"}, "ground_state": {"method": "r²SCAN+rVV10", "program": "our DFT code", "energy_above_hull_meV_per_atom": 0, "magnetic_order": "none"}, "notes_on_the_results": {"notes": ["Part of In 5p lies far down, among the s bands, which pull its lower mark down to −11.4 eV, and can pull its centre too, which comes out at −4.81 eV, so neither is given as a value.", "The highest energy at which Cs 5p holds most of the states is −6.84 eV, and the next band begins 2.00 eV above that.", "The rest of the states lies in shells that aren't named, such as most elements' outer s, or in no orbital, as between the atoms. At the conduction-band bottom it is so large that the named shells are a poor description. Most metals' empty p shells aren't projected on, so their neighbours' counts and shares take in part of that weight.", "The remaining notes are on the crystal's structure and ground state.", "Only estimates put some other structures of this formula higher, so one may still be lower. They rest partly on a stored DFT result in our DFT code's r²SCAN+rVV10, and partly on a structure that a learned potential relaxed, and DFT didn't."]}, "run_times": {"this_property": ["Our DFT code, r²SCAN+rVV10 single point with density of states (32 atoms, 48 k-points, 196-point k-mesh for the density of states): 2.1 min on 16 vCPUs (AMD EPYC)."]}}